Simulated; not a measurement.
{"formula": "Ti2MnIr", "space_group": "P4/mmm", "property": "Mössbauer parameters", "of": {"nucleus": "193Ir"}, "method": {"name": "r²SCAN", "program": "dft", "known_error": "These runs use's own PAW data, which differ from the ground state's."}, "notes": ["Spin–orbit coupling is left out, which can move the gradients at and beside Ir. In our tests it moved some heavy elements' by next to nothing, and Bi's in Bi₂Se₃ by over half."], "structure": {"cell": {"a": 3.015, "c": 6.091}, "sites": [["Ti", "2g", 0, 0, 0.2338], ["Mn", "1c", 0.5, 0.5, 0], ["Ir", "1d", 0.5, 0.5, 0.5]], "relaxed_in": "r²SCAN", "starting_structure": "a calculated one from the Open Quantum Materials Database"}, "values": {"sites": {"Ir": {"isomer_shift_mm_per_s": 1.37, "quadrupole_splitting_mm_per_s": -1.82, "Vzz_1e21_V_per_m2": -11.8, "asymmetry": 0, "Vzz_axis": "along c"}}}, "ground_state": {"method": "r²SCAN", "program": "dft", "energy_above_hull_meV_per_atom": 15, "magnetic_order": "none"}, "notes_on_the_results": {"notes": ["The parameters are for atoms at rest. Velocities are for the γ ray of 73 keV. The splitting has the sign of eQVzz, for the ground level's tabulated quadrupole moment Q of +751 mb (Stone, IAEA, INDC(NDS)-0833, 2021).", "By Löwdin's projections in the DFT code, Ir's d orbitals hold 8.00 electrons, and dxy + dx²−y² − (dxz + dyz)/2 − dz² is +0.02, with z along the axis of Vzz. These counts move charge from anions to cations, so they compare only between sites with like neighbours, and to about 0.03 electron. A positive imbalance makes Vzz more positive, but uneven p orbitals, which aren't counted, often outweigh it.", "The isomer shift is against Ir metal, from the density at the nucleus by a straight line that is fitted to the measured shifts of 7 sites. So few sites make the known error itself unsure, and five of them are complex ions, which we calculated in salts of our own choice.", "The remaining notes are on the crystal's structure and ground state.", "The crystal lies 15 meV per atom above another structure of this formula, one from the Materials Project in space group Fm-3m."]}, "run_times": {"this_property": ["r²SCAN single point with electric field gradients (4 atoms, 17,576 k-points): 45 s on 4 vCPUs (Intel Xeon).", "r²SCAN single point with electric field gradients on a coarser k-mesh as a check (4 atoms, 7,056 k-points): 54 s on 4 vCPUs (Intel Xeon).", "r²SCAN single point (4 atoms, 3,872 k-points): 26 s on 4 vCPUs (AMD EPYC).", "Together these used 8.3 vCPU-minutes."]}}